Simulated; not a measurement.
{"formula": "Rh2Bi3", "space_group": "P6_3/mmc", "property": "plasma frequency and Fermi velocity", "method": {"name": "r²SCAN", "program": "The DFT code and BoltzTraP2 26.3.1", "known_error": "In our tests on 28 metals, its plasma frequencies missed the measured ones by 13% in the median and were mostly too high, most of all in the magnets Fe and FeSn, at 1.7 and 2.6 times the measured."}, "notes": ["BoltzTraP2 interpolated the bands from 1288 irreducible k-points. The sums over the Fermi surface are at 300 K, without spin–orbit coupling. The plasma frequency is Drude's, unscreened. All electrons are taken to have one mean free path λ, which isn't calculated. Correlations that make electrons heavier are left out."], "caution": "The crystal's structure or ground state is in some doubt; see the notes after the results.", "structure": {"cell": {"a": 4.471, "c": 13.511}, "sites": [["Rh", "4f", "1/3", "2/3", 0.1468], ["Bi", "2b", 0, 0, 0.25], ["Bi", "4f", "1/3", "2/3", 0.5744]], "relaxed_in": "r²SCAN", "starting_structure": "a calculated one, made by putting other elements into a structure from the Materials Project or the Crystallography Open Database and relaxing it with the learned potential PET-OMat"}, "values": {"plasma_frequency_eV": 4.46, "rms_fermi_velocity_1e5_m_per_s": 5.62, "resistivity_times_mean_free_path_1e-16_ohm_m2": 14.7, "lowest_plasma_frequency_eV": 4.11, "highest_plasma_frequency_eV": 4.63, "resistivity_times_mean_free_path_along_best_axis_1e-16_ohm_m2": 13.7, "resistivity_times_mean_free_path_along_worst_axis_1e-16_ohm_m2": 17.2}, "ground_state": {"method": "r²SCAN", "program": "dft", "energy_above_hull_meV_per_atom": 99, "magnetic_order": "none"}, "notes_on_the_results": {"notes": ["The plasma frequency is 4.63 eV in the ab plane and 4.11 along c, with a root mean square of 4.46. On their own k-mesh, these sums have 0.57 states per eV and atom at the Fermi level.", "The resistivity times λ is 13.7 × 10⁻¹⁶ Ω m² in the ab plane and 17.2 along c, with a harmonic mean of 14.7.", "The remaining notes are on the crystal's structure and ground state.", "Another structure of this formula, one from Alexandria in space group R-3c, lies 33 meV per atom below the crystal."]}, "run_times": {"this_property": ["r²SCAN single point with band energies (10 atoms, 243 k-points, bands at 48 k-points): 17 s on 4 vCPUs (AMD EPYC).", "r²SCAN single point with band energies, 8 runs (10 atoms, 243 k-points): from 8 s (bands at 81 k-points) to 38 s (bands at 1,288 k-points) on 16 vCPUs (AMD EPYC), summing to 2.5 min.", "BoltzTraP2, band interpolation and Boltzmann transport, 5 runs (10 atoms, 9 bands): from 5 s (48 irreducible k-points) to 27 s (1,288 irreducible k-points) on 4 vCPUs (AMD EPYC), summing to 51 s.", "Together these used 45 vCPU-minutes."]}}